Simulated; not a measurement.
{"material": "amorphous SiO₂/largely crystalline HfO₂ with an oxide layer of 50% Ca and 50% Sr", "family": "dipole layers between amorphous silica and largely crystalline hafnia", "design": {"dopant": "Sr", "codopant": "Ca", "share": 50}, "added_cations_1e14_per_cm2": {"Ca": 3.63, "Sr": 3.63}, "method": "Learned potentials made this structure. NEP89 quenched the two films, and PET-MAD relaxed them, and then, with every mass set to 25 u, melted the middle of the stack at 5000 K, held it at 3200 K for 4.5 ps, cooled it to 1400 K in 9 ps and then to 100 K, and relaxed it. r²SCAN at 500 eV (PAW, Γ point, dipole correction) then relaxed it for up to 12 steps, towards 0.12 eV/Å. Atoms tagged 0 stayed where the potentials put them, and those tagged 2 moved as one body. The undoped stacks' and crystalline oxides' values were calculated beforehand in the DFT code, with the same PAW files. A threshold shift is the vacuum step of a blank, which is the same stack with a layer of HfO₂, less this stack's.", "check_against_measurements": "This method missed its check: for six elements, differences between mean shifts were 0.32 V off, where 0.25 was allowed and predicting no change gives 0.44. That supports a large change's direction, and not its size. The other quantities are unchecked. No measured shift was compared for Ca. Measured with Sr alone, in other stacks: the most negative of five caps of unknown dose (Kirsch et al., Applied Physics Letters, 2008), whose shifts were 0.25 to 0.6 V in size (Sivasubramani et al., VLSI Symposium 2007).", "limits": "There is no silicon channel, gate metal or fixed charge, and the layer was put at the interface by hand. The potentials have no explicit long-range electrostatics. PET-MAD's energies favour large dipoles more than r²SCAN's do, so it probably exaggerates differences between layers. The slab's free faces can set its gap. The melt's height is fixed by an assumed volume for each oxide, which the added thickness mostly repeats.", "note": "This is one small glass. Its step scatters from glass to glass by 0.6 to 1.2 V, depending on the layer, so only the mean of many is a prediction. A state's shares are as the DFT code divides it among the atoms, and another division would give other shares.", "zero_of_the_shifts": "The blank only adds HfO₂ to HfO₂, which should shift nothing, yet its vacuum step lies 0.26 ± 0.05 V from that of the stack with no layer, for an unknown cause. So the zero of these shifts is unsure by about that much, and those from the blank were mostly more negative than the measured ones.", "threshold_shift_of_all_cells_V": {"mean": -1.178, "standard_error": 0.075, "cells": 127, "mean_from_the_stack_with_no_layer": -0.917}, "r2SCAN": {"vacuum_step_hafnia_less_silica_eV": -0.039, "slab_gap_eV": 4.027, "highest_filled_state_shares": {"Si": 0.0, "O": 0.94, "Hf": 0.04, "Sr": 0.01, "Ca": 0.01}, "lowest_empty_state_shares": {"Si": 0.21, "O": 0.69, "Hf": 0.01, "Sr": 0.06, "Ca": 0.03}, "threshold_shift_V": -1.365, "largest_force_left_eV_per_angstrom": 0.106, "dopants": {"Ca": {"effective_coordination_number": 4.42, "oxygen_bond_angstrom": 2.314, "share_of_its_oxygens_on_Si": 0.5, "share_of_its_oxygens_on_Hf": 0.5}, "Sr": {"effective_coordination_number": 4.92, "oxygen_bond_angstrom": 2.537, "share_of_its_oxygens_on_Si": 0.6, "share_of_its_oxygens_on_Hf": 0.4}}, "Si_O_Si_bridges": 44, "oxygens_on_one_Si": 8, "O_O_bonds": 0}, "structure_from_the_learned_potentials": {"cell_angstrom": [10.5, 10.5, 29.0], "elements": "Si O Si O O Si Si O Si O O O O Si O Si O O O O Si O Si O O Si Si Si O O O O Si O O Si O O O Si O O O Si O Si O O O O O O O Si Si O O O O O O O Si Si Si O Si O O Si O O O Hf O O O Hf Hf O Hf O O O O O O O O O O Hf O O O Hf O O O Hf O O O O O Hf O O O Hf O Hf O Hf Hf O Hf O O O O O Hf Hf O Hf Hf O O O Hf O Hf Hf O O Hf O O O Hf O Hf Hf Sr Ca O O O O O O Ca Ca Sr O Sr Ca O Sr", "tags": "0000110001101111111110100001111010101101010011010100110011100000000011001221112122121221222111111121221122212212212212111222111122122112212221111111111111111111", "positions_angstrom": [[4.75, 7.036, 8.808], [2.42, 5.132, 6.062], [0.911, 1.338, 6.326], [9.968, 1.146, 5.558], [9.353, 9.806, 11.872], [7.317, 5.595, 9.511], [4.015, 5.354, 6.439], [6.361, 6.863, 9.018], [9.177, 10.267, 5.99], [10.104, 7.949, 9.958], [5.66, 0.63, 12.083], [8.077, 5.046, 8.16], [1.908, 4.135, 12.727], [4.297, 0.847, 11.214], [6.369, 4.728, 10.51], [9.325, 8.962, 13.28], [2.958, 4.437, 10.342], [9.116, 7.471, 12.563], [4.493, 0.928, 9.608], [2.056, 8.654, 9.819], [1.565, 4.642, 9.558], [4.184, 5.686, 8.048], [3.12, 8.428, 11.065], [8.884, 2.545, 8.272], [4.571, 6.675, 5.651], [6.017, 2.934, 6.414], [1.333, 4.062, 6.655], [6.76, 1.615, 12.788], [2.757, 7.762, 12.454], [6.637, 5.699, 13.145], [3.456, 9.992, 11.528], [9.097, 10.41, 7.63], [0.391, 4.442, 12.118], [2.568, 8.235, 5.67], [3.547, 2.196, 11.747], [8.727, 3.839, 7.299], [0.485, 6.053, 11.69], [7.09, 0.951, 9.772], [7.56, 3.459, 6.21], [9.719, 6.892, 11.185], [10.188, 4.301, 6.662], [6.262, 3.137, 12.596], [1.618, 2.688, 5.82], [0.97, 7.788, 9.023], [1.3, 6.191, 9.11], [9.678, 0.909, 11.708], [4.386, 8.223, 7.747], [0.299, 1.476, 12.637], [6.209, 0.022, 7.666], [9.824, 0.811, 10.061], [0.701, 8.116, 7.488], [10.209, 9.089, 5.47], [0.428, 3.914, 10.519], [3.2, 3.774, 11.788], [6.171, 10.5, 6.036], [0.667, 1.459, 7.926], [8.481, 6.15, 10.471], [4.372, 4.715, 12.41], [4.283, 7.551, 10.272], [5.818, 1.536, 5.575], [7.659, 10.104, 5.46], [1.819, 3.884, 8.177], [4.148, 8.184, 6.124], [5.887, 1.155, 8.776], [1.2, 8.951, 6.184], [4.926, 4.071, 6.022], [9.696, 1.158, 8.516], [5.078, 9.391, 5.535], [8.265, 1.59, 12.202], [6.024, 4.666, 12.14], [1.77, 10.483, 6.196], [5.759, 2.565, 7.985], [1.635, 7.714, 19.92], [4.395, 2.467, 23.115], [0.395, 9.47, 21.527], [6.787, 4.166, 19.819], [1.731, 2.385, 17.708], [5.531, 9.462, 19.32], [7.061, 7.716, 22.012], [3.354, 4.401, 15.645], [4.398, 5.965, 23.114], [3.252, 0.717, 23.537], [1.758, 0.739, 19.918], [5.694, 7.715, 23.485], [4.194, 6.011, 17.613], [0.397, 5.969, 21.527], [5.646, 9.469, 21.529], [8.441, 7.5, 16.251], [0.442, 4.216, 23.482], [8.171, 2.466, 21.724], [8.174, 5.967, 21.722], [3.005, 4.286, 17.541], [6.851, 7.663, 19.893], [7.196, 9.474, 18.038], [4.204, 4.216, 19.404], [5.339, 5.971, 19.368], [8.007, 4.148, 15.95], [9.315, 2.815, 18.473], [8.502, 4.217, 23.535], [0.528, 6.092, 19.315], [5.643, 2.468, 21.528], [3.254, 7.718, 23.536], [1.657, 6.031, 17.704], [9.846, 0.486, 19.285], [0.392, 2.466, 21.524], [9.647, 2.466, 23.112], [3.251, 4.217, 23.54], [1.778, 9.541, 17.668], [5.693, 4.216, 23.484], [9.65, 9.466, 23.115], [6.848, 0.775, 19.902], [9.646, 5.966, 23.112], [0.445, 0.718, 23.484], [7.924, 4.22, 17.933], [1.81, 4.217, 22.011], [2.924, 9.468, 21.725], [3.198, 0.747, 17.415], [5.646, 5.966, 21.527], [4.339, 7.784, 19.412], [9.926, 8.18, 18.607], [1.289, 4.233, 19.788], [8.504, 0.719, 23.539], [4.397, 9.467, 23.114], [7.06, 0.717, 22.014], [6.729, 5.929, 17.874], [0.731, 9.504, 19.427], [8.072, 7.476, 18.164], [6.797, 2.416, 17.799], [2.921, 2.468, 21.726], [2.924, 5.966, 21.725], [5.387, 2.496, 19.334], [5.694, 0.718, 23.486], [1.81, 0.716, 22.01], [3.181, 7.767, 17.48], [4.28, 2.564, 17.485], [8.172, 9.467, 21.731], [1.812, 7.717, 22.011], [4.391, 0.69, 19.235], [8.503, 7.714, 23.538], [0.444, 7.718, 23.483], [7.06, 4.217, 22.011], [9.202, 5.682, 18.66], [8.2, 0.921, 18.263], [0.565, 2.328, 19.337], [6.449, 9.819, 15.65], [2.437, 9.535, 14.07], [0.204, 9.058, 14.113], [8.035, 9.238, 14.118], [4.505, 9.39, 17.444], [3.435, 0.554, 15.528], [8.851, 0.522, 16.463], [9.754, 4.287, 13.202], [3.077, 6.059, 14.094], [10.028, 9.108, 16.241], [5.528, 3.208, 15.463], [3.01, 7.798, 15.53], [9.307, 2.257, 14.662], [8.362, 5.936, 14.481], [6.792, 1.411, 14.377], [7.834, 9.302, 9.841]]}, "structure_after_r2SCAN": {"cell_angstrom": [10.5, 10.5, 29.0], "elements": "Si O Si O O Si Si O Si O O O O Si O Si O O O O Si O Si O O Si Si Si O O O O Si O O Si O O O Si O O O Si O Si O O O O O O O Si Si O O O O O O O Si Si Si O Si O O Si O O O Hf O O O Hf Hf O Hf O O O O O O O O O O Hf O O O Hf O O O Hf O O O O O Hf O O O Hf O Hf O Hf Hf O Hf O O O O O Hf Hf O Hf Hf O O O Hf O Hf Hf O O Hf O O O Hf O Hf Hf Sr Ca O O O O O O Ca Ca Sr O Sr Ca O Sr", "tags": "0000110001101111111110100001111010101101010011010100110011100000000011001221112122121221222111111121221122212212212212111222111122122112212221111111111111111111", "positions_angstrom": [[4.75, 7.036, 8.808], [2.42, 5.132, 6.062], [0.911, 1.338, 6.326], [9.968, 1.146, 5.558], [9.577, 9.792, 11.801], [7.3, 5.581, 9.497], [4.015, 5.354, 6.439], [6.361, 6.863, 9.018], [9.177, 10.267, 5.99], [10.076, 7.891, 9.904], [5.682, 0.61, 12.038], [8.077, 5.046, 8.16], [1.892, 4.103, 12.683], [4.305, 0.815, 11.194], [6.306, 4.708, 10.431], [9.385, 8.958, 13.196], [2.985, 4.415, 10.334], [9.07, 7.487, 12.476], [4.49, 0.892, 9.585], [2.034, 8.685, 9.812], [1.599, 4.655, 9.549], [4.184, 5.686, 8.048], [3.1, 8.412, 11.045], [8.884, 2.545, 8.272], [4.571, 6.675, 5.651], [6.017, 2.934, 6.414], [1.333, 4.062, 6.655], [6.806, 1.591, 12.726], [2.733, 7.717, 12.408], [6.617, 5.725, 13.015], [3.482, 9.954, 11.521], [9.097, 10.41, 7.63], [0.387, 4.417, 12.06], [2.568, 8.235, 5.67], [3.537, 2.15, 11.717], [8.727, 3.839, 7.299], [0.483, 6.043, 11.67], [7.095, 0.958, 9.764], [7.56, 3.459, 6.21], [9.705, 6.847, 11.146], [10.188, 4.301, 6.662], [6.353, 3.118, 12.471], [1.618, 2.688, 5.82], [0.97, 7.788, 9.023], [1.371, 6.208, 9.102], [9.767, 0.913, 11.68], [4.386, 8.223, 7.747], [0.366, 1.575, 12.567], [6.209, 0.022, 7.666], [9.852, 0.832, 10.044], [0.701, 8.116, 7.488], [10.209, 9.089, 5.47], [0.436, 3.927, 10.461], [3.194, 3.726, 11.775], [6.171, 10.5, 6.036], [0.667, 1.459, 7.926], [8.477, 6.062, 10.474], [4.383, 4.624, 12.419], [4.266, 7.545, 10.258], [5.818, 1.536, 5.575], [7.659, 10.104, 5.46], [1.819, 3.884, 8.177], [4.148, 8.184, 6.124], [5.887, 1.155, 8.776], [1.2, 8.951, 6.184], [4.926, 4.071, 6.022], [9.696, 1.158, 8.516], [5.078, 9.391, 5.535], [8.309, 1.489, 12.156], [6.017, 4.64, 12.068], [1.77, 10.483, 6.196], [5.759, 2.565, 7.985], [1.777, 7.688, 19.56], [4.53, 2.423, 22.805], [0.529, 9.427, 21.217], [6.892, 4.124, 19.523], [1.764, 2.299, 17.415], [5.652, 9.412, 19.046], [7.196, 7.673, 21.702], [3.301, 4.328, 15.494], [4.532, 5.922, 22.804], [3.386, 0.674, 23.227], [1.856, 0.69, 19.592], [5.828, 7.672, 23.175], [4.204, 5.941, 17.426], [0.532, 5.925, 21.216], [5.78, 9.426, 21.218], [8.572, 7.453, 15.961], [0.577, 4.173, 23.172], [8.306, 2.423, 21.413], [8.308, 5.924, 21.412], [2.996, 4.225, 17.398], [6.972, 7.629, 19.59], [7.27, 9.427, 17.703], [4.291, 4.166, 19.211], [5.43, 5.911, 19.101], [8.03, 4.099, 15.702], [9.39, 2.766, 18.155], [8.636, 4.174, 23.224], [0.571, 6.083, 19.019], [5.777, 2.425, 21.218], [3.388, 7.674, 23.226], [1.663, 6.013, 17.399], [9.906, 0.449, 19.034], [0.526, 2.422, 21.214], [9.781, 2.422, 22.801], [3.385, 4.174, 23.229], [1.791, 9.53, 17.359], [5.827, 4.172, 23.174], [9.784, 9.422, 22.805], [6.955, 0.712, 19.608], [9.781, 5.922, 22.802], [0.58, 0.674, 23.174], [7.989, 4.167, 17.672], [1.944, 4.174, 21.701], [3.058, 9.424, 21.414], [3.279, 0.694, 17.223], [5.78, 5.923, 21.217], [4.458, 7.726, 19.186], [9.992, 8.097, 18.381], [1.396, 4.198, 19.41], [8.638, 0.675, 23.229], [4.532, 9.424, 22.803], [7.194, 0.674, 21.703], [6.778, 5.884, 17.56], [0.789, 9.476, 19.146], [8.139, 7.408, 17.853], [6.852, 2.362, 17.513], [3.055, 2.424, 21.416], [3.059, 5.922, 21.415], [5.471, 2.449, 19.077], [5.828, 0.675, 23.176], [1.944, 0.673, 21.7], [3.209, 7.707, 17.361], [4.304, 2.538, 17.303], [8.306, 9.424, 21.421], [1.946, 7.674, 21.7], [4.49, 0.647, 19.0], [8.637, 7.671, 23.228], [0.579, 7.675, 23.173], [7.194, 4.174, 21.7], [9.258, 5.63, 18.364], [8.274, 0.889, 17.971], [0.622, 2.276, 19.042], [6.318, 9.778, 15.382], [2.519, 9.472, 14.024], [0.272, 8.973, 14.006], [8.064, 9.379, 13.914], [4.526, 9.344, 17.267], [3.645, 0.516, 15.342], [9.028, 0.491, 16.232], [9.716, 4.268, 13.096], [3.043, 6.014, 14.045], [10.133, 9.078, 16.098], [5.507, 3.2, 15.295], [3.126, 7.765, 15.399], [9.352, 2.255, 14.587], [8.386, 5.867, 14.32], [6.809, 1.422, 14.308], [7.837, 9.32, 9.994]]}, "run_times": ["melt and quench of 2 cells with the learned potential PET-MAD, 64 runs (160 atoms): 1,929 to 5,325 s each on 4 vCPUs (AMD EPYC, Intel Xeon).", "r²SCAN relaxation, 127 runs (160 atoms): 106 to 887 s each on 16 vCPUs (AMD EPYC, Intel Xeon).", "HSE06 single point, 4 runs (160 atoms): 398 to 723 s each on 16 vCPUs (AMD EPYC, Intel Xeon)."]}